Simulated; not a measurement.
{"formula": "Cs5U2S4ICl8", "space_group": "Immm", "property": "band gap", "method": {"name": "HSE06, without phonons or spin–orbit coupling", "program": "dft", "known_error": "We have no test on such magnets, and in our tests on four magnetic dioxides of actinides HSE06 missed the measured gap by 0.3 eV on average."}, "notes": ["Whether the gap is direct is judged in the zone of the magnetic cell, which is 4 times as large as the crystal's primitive cell and folds its bands.", "HSE06 with spin–orbit coupling isn't set up here for magnets.", "Spin–orbit coupling, which is left out, splits a partly filled f shell, and may change this gap markedly.", "The remaining notes are on the crystal's structure and ground state.", "A partly filled 5f shell has several states in r²SCAN, and a calculation can end in one that is up to 0.1 eV per atom above the lowest, with another gap and another ranking of the magnetic orders.", "The ground state's moments on uranium are the spins alone, without the orbital moments that spin–orbit coupling brings. The real moments on uranium, and their order, may be quite different, or they may vanish.", "r²SCAN puts the filled 5f levels of uranium too high and the empty ones too low, so the real gap may be much wider than r²SCAN's, as it was by 1.5 to 2 eV in our tests of three dioxides.", "r²SCAN+rVV10 can choose the wrong magnetic order, or give one to a crystal that really has none."], "structure": {"cell": {"a": 7.429, "b": 10.465, "c": 17.278}, "sites": [["Cs", "2a", 0, 0, 0], ["Cs", "8l", 0, 0.2624, 0.3366], ["U", "4j", 0.5, 0, 0.3914], ["S", "8n", 0.2445, 0.4014, 0], ["I", "2b", 0, 0.5, 0.5], ["Cl", "8l", 0, 0.241, 0.1384], ["Cl", "8m", 0.2551, 0, 0.2782]], "relaxed_in": "r²SCAN+rVV10", "starting_structure": "a calculated one from the Materials Project"}, "values": {"band_gap_eV": 2.89, "gap_type": "direct", "least_direct_gap_eV": 2.89, "band_gap_with_spin_orbit_eV": null}, "ground_state": {"method": "r²SCAN+rVV10", "program": "dft", "energy_above_hull_meV_per_atom": 0, "band_gap_eV": 0.93, "magnetic_order": "antiferromagnetic"}, "run_times": {"this_property": ["HSE06 single point with band energies, unfinished (80 atoms, 4 k-points, bands at 2 k-points, spin-polarised): 10 h on 32 vCPUs (AMD EPYC).", "PBEsol+U single point, 3 runs (80 atoms, 2 k-points, spin-polarised): 55 s to 13 min each on 16 vCPUs (AMD EPYC), summing to 17 min.", "PBEsol+U search for the lowest filling of the orbitals (80 atoms, 2 k-points, spin-polarised, light settings): 23 min on 16 vCPUs (AMD EPYC).", "HSE06 single point with band energies (80 atoms, 4 k-points, bands at 2 k-points, spin-polarised): 5.0 h on 32 vCPUs (Intel Xeon).", "Together these used 490 vCPU-hours."]}}